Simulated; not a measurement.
{"material": "amorphous SiO₂/largely crystalline HfO₂ with an oxide layer of 50% Ce and 50% Sc", "family": "dipole layers between amorphous silica and largely crystalline hafnia", "design": {"dopant": "Sc", "codopant": "Ce", "share": 50}, "added_cations_1e14_per_cm2": {"Ce": 3.63, "Sc": 3.63}, "method": "Learned potentials made this structure. NEP89 quenched the two films, and PET-MAD relaxed them, and then, with every mass set to 25 u, melted the middle of the stack at 5000 K, held it at 3200 K for 4.5 ps, cooled it to 1400 K in 9 ps and then to 100 K, and relaxed it. r²SCAN at 500 eV (PAW, Γ point, dipole correction) then relaxed it for up to 12 steps, towards 0.12 eV/Å. Atoms tagged 0 stayed where the potentials put them, and those tagged 2 moved as one body. The undoped stacks' and crystalline oxides' values were calculated beforehand in the DFT code, with the same PAW files. A threshold shift is the vacuum step of a blank, which is the same stack with a layer of HfO₂, less this stack's.", "check_against_measurements": "This method missed its check: for six elements, differences between mean shifts were 0.32 V off, where 0.25 was allowed and predicting no change gives 0.44. That supports a large change's direction, and not its size. The other quantities are unchecked. No measured shift was compared for Ce. Measured with Sc alone, in other stacks: −0.05 V for a whole film of its oxide, with fixed charge taken out (Adachi et al., ECS Transactions 11(4), 157, 2007).", "limits": "There is no silicon channel, gate metal or fixed charge, and the layer was put at the interface by hand. The potentials have no explicit long-range electrostatics. PET-MAD's energies favour large dipoles more than r²SCAN's do, so it probably exaggerates differences between layers. The slab's free faces can set its gap. The melt's height is fixed by an assumed volume for each oxide, which the added thickness mostly repeats.", "note": "This is one small glass. Its step scatters from glass to glass by 0.6 to 1.2 V, depending on the layer, so only the mean of many is a prediction. A state's shares are as the DFT code divides it among the atoms, and another division would give other shares.", "zero_of_the_shifts": "The blank only adds HfO₂ to HfO₂, which should shift nothing, yet its vacuum step lies 0.26 ± 0.05 V from that of the stack with no layer, for an unknown cause. So the zero of these shifts is unsure by about that much, and those from the blank were mostly more negative than the measured ones.", "threshold_shift_of_all_cells_V": {"mean": -0.417, "standard_error": 0.062, "cells": 126, "mean_from_the_stack_with_no_layer": -0.152}, "r2SCAN": {"vacuum_step_hafnia_less_silica_eV": -1.446, "slab_gap_eV": 1.814, "highest_filled_state_shares": {"Si": 0.01, "O": 0.93, "Hf": 0.02, "Sc": 0.02, "Ce": 0.01}, "lowest_empty_state_shares": {"Si": 0.0, "O": 0.04, "Hf": 0.01, "Sc": 0.0, "Ce": 0.96}, "threshold_shift_V": 0.205, "largest_force_left_eV_per_angstrom": 0.101, "dopants": {"Ce": {"effective_coordination_number": 5.27, "oxygen_bond_angstrom": 2.234, "share_of_its_oxygens_on_Si": 0.23, "share_of_its_oxygens_on_Hf": 0.73}, "Sc": {"effective_coordination_number": 4.59, "oxygen_bond_angstrom": 2.067, "share_of_its_oxygens_on_Si": 0.47, "share_of_its_oxygens_on_Hf": 0.53}}, "Si_O_Si_bridges": 40, "oxygens_on_one_Si": 16, "O_O_bonds": 0}, "structure_from_the_learned_potentials": {"cell_angstrom": [10.5, 10.5, 29.0], "elements": "Si Si O O O O Si Si O Si Si Si O O Si O O O O O Si Si Si O Si Si O O Si Si O Si O O O O O Si Si O O O O O O O O O O O Si O Si O O O Si O O O Si O O O O O O O O Si Si O O O O O Hf Hf Hf O O O Hf O O O O O Hf O Hf O Hf O O O O Hf O O Hf O Hf Hf Hf O O Hf Hf O Hf O O O O O Hf O O O O O Hf Hf Hf O Hf O Hf O O O O O O Hf O O O O O Hf O Hf Sc O O O Ce O O O O O O Ce Ce Sc O O Sc O O O Sc Ce", "tags": "1110111010001000001010101001111100010000111001100100101001011110011001011121111112121222212121211222122211121122221211122121211222111122222211211111111111111111111111", "positions_angstrom": [[1.043, 9.772, 13.856], [8.132, 1.028, 9.102], [1.826, 5.692, 9.43], [2.651, 1.291, 7.12], [4.938, 2.042, 14.604], [8.674, 8.248, 14.816], [3.432, 0.186, 12.416], [8.625, 1.405, 6.011], [7.61, 9.269, 12.472], [2.862, 2.906, 7.051], [1.826, 6.92, 8.403], [10.411, 3.842, 5.961], [8.348, 4.193, 14.011], [6.499, 3.457, 7.284], [7.624, 4.631, 7.328], [4.256, 3.054, 6.129], [7.015, 5.874, 6.504], [8.949, 10.359, 5.588], [5.733, 7.513, 11.933], [7.37, 8.236, 5.462], [8.464, 9.563, 13.82], [3.783, 0.12, 7.158], [2.854, 4.514, 9.762], [3.461, 9.398, 6.126], [7.318, 7.856, 11.694], [7.291, 8.768, 8.669], [8.755, 1.414, 7.654], [9.382, 2.316, 12.522], [10.436, 0.651, 16.443], [8.316, 3.775, 9.932], [0.832, 10.056, 15.497], [3.557, 4.736, 11.966], [2.096, 7.242, 5.257], [6.136, 8.044, 7.778], [7.091, 1.838, 5.524], [4.602, 3.979, 12.908], [9.135, 4.276, 6.874], [0.604, 6.722, 5.745], [6.324, 7.329, 6.315], [3.176, 3.6, 8.509], [1.661, 0.499, 9.918], [7.088, 2.613, 16.346], [7.459, 2.389, 9.68], [7.843, 4.937, 8.892], [9.776, 2.42, 5.379], [7.52, 8.033, 10.083], [1.739, 8.323, 9.274], [1.421, 3.504, 6.544], [3.222, 7.095, 7.58], [9.895, 3.35, 9.873], [3.409, 7.758, 6.102], [8.639, 8.682, 7.709], [8.094, 3.276, 12.686], [4.869, 7.239, 5.593], [8.293, 6.797, 12.402], [10.0, 7.893, 5.48], [8.78, 8.806, 6.061], [10.023, 9.905, 13.285], [7.026, 10.352, 8.916], [7.943, 4.272, 11.419], [5.149, 2.443, 13.062], [0.262, 6.56, 14.964], [2.357, 3.794, 11.202], [5.224, 0.85, 6.933], [3.758, 9.966, 8.619], [4.192, 1.56, 12.047], [4.187, 5.13, 10.492], [0.204, 5.249, 5.124], [0.657, 6.54, 7.362], [2.55, 9.692, 9.678], [5.748, 2.313, 6.412], [9.311, 0.54, 10.092], [1.067, 4.407, 18.21], [6.06, 4.124, 18.213], [7.912, 2.493, 23.871], [0.992, 6.048, 20.199], [4.048, 7.963, 12.754], [2.322, 6.27, 18.496], [5.093, 7.652, 19.794], [8.982, 9.391, 19.998], [0.962, 9.37, 20.237], [2.662, 5.998, 23.864], [7.692, 9.612, 18.519], [10.353, 2.496, 23.813], [9.369, 10.057, 17.062], [7.914, 5.992, 23.866], [2.655, 9.497, 23.868], [10.307, 7.748, 21.857], [9.058, 7.745, 23.443], [2.931, 6.067, 12.638], [6.471, 9.493, 22.343], [0.732, 7.547, 18.04], [9.059, 0.742, 23.445], [5.675, 5.978, 16.42], [7.584, 4.239, 22.054], [3.689, 6.084, 20.055], [6.133, 9.472, 20.154], [3.805, 0.744, 23.444], [5.057, 0.743, 21.859], [7.586, 0.74, 22.057], [10.484, 0.547, 19.706], [5.058, 7.742, 21.856], [3.805, 7.746, 23.44], [3.808, 4.245, 23.445], [7.272, 2.418, 18.413], [6.263, 7.952, 18.104], [3.285, 9.513, 11.188], [1.222, 5.998, 22.337], [4.661, 7.758, 16.548], [3.506, 4.584, 18.04], [6.472, 5.992, 22.342], [7.585, 7.744, 22.055], [5.057, 4.243, 21.86], [10.309, 0.744, 21.858], [8.63, 1.121, 19.113], [10.354, 5.997, 23.81], [2.229, 6.344, 14.699], [6.369, 0.607, 17.897], [2.876, 4.51, 15.104], [2.335, 7.748, 22.049], [2.336, 0.747, 22.052], [0.716, 2.488, 20.118], [6.47, 2.49, 22.344], [4.777, 4.366, 19.769], [1.219, 9.497, 22.338], [6.164, 2.498, 20.158], [2.266, 2.662, 18.368], [10.349, 9.497, 23.813], [1.222, 2.496, 22.34], [2.66, 2.497, 23.869], [8.828, 3.747, 18.233], [6.243, 5.997, 20.136], [8.98, 5.973, 19.718], [3.851, 2.181, 17.23], [5.096, 9.493, 23.811], [9.058, 4.241, 23.441], [5.102, 2.493, 23.817], [5.104, 5.997, 23.816], [7.907, 9.493, 23.876], [2.336, 4.246, 22.054], [3.688, 8.011, 18.437], [10.219, 4.375, 19.665], [10.308, 4.242, 21.855], [10.11, 7.714, 19.714], [6.109, 0.687, 15.657], [2.719, 6.848, 16.533], [0.724, 1.205, 17.772], [4.187, 7.28, 14.559], [4.626, 3.93, 16.15], [8.595, 5.606, 16.177], [7.721, 0.198, 14.665], [8.738, 7.858, 17.958], [4.349, 9.83, 13.396], [1.896, 0.445, 12.993], [5.214, 9.511, 16.031], [0.252, 1.738, 11.025], [4.543, 0.783, 19.559], [10.055, 8.066, 16.421], [9.974, 1.952, 15.658], [6.717, 2.405, 12.741], [8.796, 3.505, 15.895], [3.5, 2.825, 19.964], [1.882, 8.404, 13.644], [2.674, 0.628, 19.141], [8.882, 6.272, 14.178], [7.468, 5.94, 17.924]]}, "structure_after_r2SCAN": {"cell_angstrom": [10.5, 10.5, 29.0], "elements": "Si Si O O O O Si Si O Si Si Si O O Si O O O O O Si Si Si O Si Si O O Si Si O Si O O O O O Si Si O O O O O O O O O O O Si O Si O O O Si O O O Si O O O O O O O O Si Si O O O O O Hf Hf Hf O O O Hf O O O O O Hf O Hf O Hf O O O O Hf O O Hf O Hf Hf Hf O O Hf Hf O Hf O O O O O Hf O O O O O Hf Hf Hf O Hf O Hf O O O O O O Hf O O O O O Hf O Hf Sc O O O Ce O O O O O O Ce Ce Sc O O Sc O O O Sc Ce", "tags": "1110111010001000001010101001111100010000111001100100101001011110011001011121111112121222212121211222122211121122221211122121211222111122222211211111111111111111111111", "positions_angstrom": [[1.051, 9.707, 13.889], [8.13, 1.029, 9.1], [1.85, 5.698, 9.435], [2.651, 1.291, 7.12], [4.927, 2.001, 14.609], [8.647, 8.154, 14.826], [3.422, 0.128, 12.431], [8.625, 1.405, 6.011], [7.632, 9.219, 12.481], [2.862, 2.906, 7.051], [1.826, 6.92, 8.403], [10.411, 3.842, 5.961], [8.314, 4.119, 14.02], [6.499, 3.457, 7.284], [7.624, 4.631, 7.328], [4.256, 3.054, 6.129], [7.015, 5.874, 6.504], [8.949, 10.359, 5.588], [5.762, 7.465, 11.967], [7.37, 8.236, 5.462], [8.464, 9.486, 13.846], [3.783, 0.12, 7.158], [2.874, 4.519, 9.759], [3.461, 9.398, 6.126], [7.342, 7.815, 11.692], [7.291, 8.768, 8.669], [8.755, 1.414, 7.654], [9.373, 2.268, 12.525], [10.426, 0.556, 16.473], [8.297, 3.771, 9.936], [0.86, 10.012, 15.523], [3.593, 4.709, 11.953], [2.096, 7.242, 5.257], [6.136, 8.044, 7.778], [7.091, 1.838, 5.524], [4.627, 3.93, 12.888], [9.135, 4.276, 6.874], [0.604, 6.722, 5.745], [6.324, 7.329, 6.315], [3.176, 3.6, 8.509], [1.682, 0.469, 9.961], [7.071, 2.53, 16.365], [7.445, 2.387, 9.665], [7.843, 4.937, 8.892], [9.776, 2.42, 5.379], [7.518, 8.026, 10.082], [1.734, 8.322, 9.269], [1.421, 3.504, 6.544], [3.222, 7.095, 7.58], [9.876, 3.368, 9.89], [3.409, 7.758, 6.102], [8.639, 8.682, 7.709], [8.073, 3.208, 12.682], [4.869, 7.239, 5.593], [8.319, 6.748, 12.386], [10.0, 7.893, 5.48], [8.78, 8.806, 6.061], [10.027, 9.818, 13.337], [7.026, 10.352, 8.916], [7.904, 4.225, 11.435], [5.141, 2.385, 13.063], [0.265, 6.485, 14.959], [2.386, 3.788, 11.192], [5.224, 0.85, 6.933], [3.758, 9.966, 8.619], [4.174, 1.505, 12.06], [4.217, 5.125, 10.485], [0.204, 5.249, 5.124], [0.657, 6.54, 7.362], [2.565, 9.67, 9.688], [5.748, 2.313, 6.412], [9.319, 0.558, 10.083], [1.035, 4.288, 18.235], [6.016, 4.013, 18.226], [7.848, 2.378, 23.894], [0.953, 5.942, 20.216], [4.082, 7.914, 12.789], [2.291, 6.16, 18.511], [5.05, 7.532, 19.821], [8.928, 9.282, 20.04], [0.911, 9.263, 20.244], [2.598, 5.883, 23.887], [7.651, 9.504, 18.556], [10.29, 2.381, 23.836], [9.375, 9.948, 17.095], [7.85, 5.877, 23.888], [2.592, 9.382, 23.891], [10.244, 7.634, 21.88], [8.995, 7.63, 23.466], [2.97, 6.034, 12.64], [6.408, 9.378, 22.366], [0.694, 7.417, 18.05], [8.996, 0.627, 23.468], [5.663, 5.894, 16.464], [7.521, 4.125, 22.077], [3.65, 5.966, 20.072], [6.087, 9.359, 20.181], [3.742, 0.629, 23.466], [4.994, 0.628, 21.882], [7.523, 0.626, 22.08], [10.426, 0.443, 19.736], [4.995, 7.627, 21.879], [3.742, 7.631, 23.463], [3.744, 4.13, 23.468], [7.241, 2.32, 18.419], [6.227, 7.84, 18.148], [3.298, 9.461, 11.197], [1.158, 5.883, 22.36], [4.644, 7.675, 16.581], [3.462, 4.465, 18.063], [6.408, 5.877, 22.365], [7.522, 7.629, 22.078], [4.994, 4.128, 21.883], [10.246, 0.629, 21.88], [8.584, 1.011, 19.137], [10.291, 5.882, 23.833], [2.231, 6.281, 14.701], [6.337, 0.509, 17.919], [2.865, 4.436, 15.073], [2.272, 7.633, 22.072], [2.273, 0.632, 22.075], [0.669, 2.378, 20.148], [6.407, 2.375, 22.366], [4.734, 4.245, 19.785], [1.156, 9.382, 22.361], [6.131, 2.395, 20.173], [2.245, 2.535, 18.389], [10.286, 9.382, 23.836], [1.159, 2.381, 22.363], [2.597, 2.382, 23.892], [8.785, 3.655, 18.264], [6.2, 5.878, 20.157], [8.949, 5.865, 19.73], [3.829, 2.08, 17.246], [5.033, 9.378, 23.834], [8.995, 4.126, 23.464], [5.039, 2.378, 23.84], [5.041, 5.882, 23.839], [7.844, 9.378, 23.899], [2.273, 4.131, 22.077], [3.65, 7.911, 18.469], [10.193, 4.263, 19.684], [10.245, 4.127, 21.878], [10.071, 7.611, 19.731], [6.087, 0.616, 15.678], [2.72, 6.726, 16.55], [0.701, 1.11, 17.808], [4.198, 7.22, 14.591], [4.587, 3.86, 16.169], [8.6, 5.536, 16.193], [7.707, 0.107, 14.701], [8.696, 7.765, 17.993], [4.348, 9.787, 13.419], [1.891, 0.38, 13.015], [5.213, 9.429, 16.085], [0.265, 1.753, 11.008], [4.526, 0.668, 19.577], [10.002, 7.939, 16.455], [9.945, 1.864, 15.707], [6.708, 2.317, 12.738], [8.776, 3.434, 15.906], [3.46, 2.706, 19.994], [1.899, 8.347, 13.681], [2.66, 0.515, 19.147], [8.892, 6.192, 14.165], [7.442, 5.833, 17.961]]}, "run_times": ["melt and quench of 2 cells with the learned potential PET-MAD, 64 runs (166 atoms): 2,159 to 4,455 s each on 4 vCPUs (AMD EPYC, Intel Xeon).", "r²SCAN relaxation, 127 runs (166 atoms): 387 to 5,953 s each on 16 vCPUs (AMD EPYC, Intel Xeon).", "HSE06 single point, 4 runs (166 atoms): 468 to 1,099 s each on 16 vCPUs (AMD EPYC, Intel Xeon)."]}